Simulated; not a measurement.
{"formula": "Ba2FeWO6", "space_group": "Immm", "property": "electric field gradients and quadrupole couplings", "method": {"name": "r²SCAN+U (U = 2.5 eV on Fe and 3 eV on W)", "program": "dft", "known_error": "In our tests on 74 crystals, none a known magnet or with a U, 83 quadrupole couplings lay typically 10% from the measured ones, but small ones can be far off, and in four salts with nearly degenerate d orbitals Fe's Mössbauer splittings were mostly 1.6 to 3 times too large."}, "notes": ["The gradients are for atoms at rest. Vzz is the tensor's principal value of largest size. A coupling is the size of eQVzz/h, for the isotope's tabulated quadrupole moment Q (Stone, IAEA, INDC(NDS)-0833, 2021). A site's number counts its element's sites in the structure's order.", "Spin–orbit coupling is left out, which can move the gradients at and beside W. In our tests it moved some heavy elements' by next to nothing, and Bi's in Bi₂Se₃ by over half.", "We haven't compared a gradient at W with measurement, so the known error doesn't cover it.", "The gradients are those of the magnetic state, whose order, uneven filling of the orbitals or slight distortion can give a site a gradient or an asymmetry that the structure's symmetry forbids. Where it makes a site's atoms differ, the largest is given. An NQR line leaves out the hyperfine field of that order, which would split it.", "The remaining notes are on the crystal's structure and ground state.", "In our tests on oxides, the gap in r²SCAN with a U missed measured ones by 0.5 eV on average, and was about as often too wide as too narrow.", "r²SCAN+U can choose the wrong magnetic order, or give one to a crystal that really has none.", "With a U, an order of the d orbitals can distort a crystal far more than it really does."], "caution": "The crystal's structure or ground state is in some doubt; see the notes after the results.", "structure": {"cell": {"a": 5.702, "b": 5.781, "c": 8.249}, "sites": [["Ba", "4i", 0, 0, 0.2481], ["Fe", "2b", 0, 0.5, 0.5], ["W", "2d", 0.5, 0, 0.5], ["O", "4j", 0.5, 0, 0.2664], ["O", "8n", 0.2391, 0.2638, 0]], "relaxed_in": "r²SCAN+U (U = 2.5 eV on Fe and 3 eV on W)", "starting_structure": "a measured one from the Crystallography Open Database"}, "values": {"sites": {"Ba": {"Vzz_1e21_V_per_m2": -1.08, "asymmetry": 0.79, "isotope": "137Ba", "quadrupole_coupling_size_MHz": 6.14, "highest_NQR_line_MHz": 3.37}, "Fe": {"Vzz_1e21_V_per_m2": 18.7, "asymmetry": 0.15}, "W": {"Vzz_1e21_V_per_m2": -3.14, "asymmetry": 0.38}, "O1": {"Vzz_1e21_V_per_m2": 2.45, "asymmetry": 0.16, "Vzz_axis": "along c (towards a neighbouring W)", "isotope": "17O", "quadrupole_coupling_size_MHz": 1.52, "highest_NQR_line_MHz": 0.454}, "O2": {"Vzz_1e21_V_per_m2": 2.79, "asymmetry": 0.09, "Vzz_axis": "along its bonds to Fe and W", "isotope": "17O", "quadrupole_coupling_size_MHz": 1.73, "highest_NQR_line_MHz": 0.517}}}, "ground_state": {"method": "r²SCAN+U", "program": "dft", "energy_above_hull_meV_per_atom": 0, "magnetic_order": "antiferromagnetic"}, "notes_on_the_results": {"notes": ["By Löwdin's projections, O1's p orbital along the axis of Vzz holds 1.64 electrons, and the two across it 1.68 each on average; O2's p orbital along the axis of Vzz holds 1.64 electrons, and the two across it 1.68 each on average. These counts move charge from anions to cations, so they compare only between sites with like neighbours, and to about 0.03 electron. So small an imbalance says little about the gradient.", "The remaining notes are on the crystal's structure and ground state.", "The crystal's structure is within 0.1 Å of space group Fm-3m.", "The crystal's relaxation began in space group Fm-3m with 10 atoms in the primitive cell, and didn't keep that symmetry.", "The lowest calculated mixture of competing phases rests on the fitted energy of Fe, with which that metal's compounds are usually off by 0.1 eV for each of its atoms, and seldom by over 0.3. Alloys and other metal-rich compounds of Fe are left out in r²SCAN+U, and one of them might lower the mixture.", "The electrons with a U may settle in several states, and this is the lowest that a search found in this cell."]}, "run_times": {"this_property": ["r²SCAN+U single point with electric field gradients (20 atoms, 160 k-points, spin-polarised): 25 s on 16 vCPUs (AMD EPYC).", "r²SCAN+U single point (20 atoms, 160 k-points, spin-polarised): 23 s on 16 vCPUs (AMD EPYC).", "Together these used 13 vCPU-minutes."]}}